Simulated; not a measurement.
{"formula": "Ca2GaF7", "space_group": "Pnma", "property": "band gap under pressure", "method": {"name": "r²SCAN, from cells of slightly less and more volume with the shape and atoms relaxed, at 0 K", "program": "dft", "known_error": "In our tests of r²SCAN on nine mostly stiff crystals without moments, the gap's dE/d ln V was on average 1.0 eV from the measured one and its dE/dP 7 meV per GPa, though a soft crystal's error per GPa can be many times that."}, "notes": ["The remaining notes are on the crystal's structure and ground state.", "The gap of a halide in r²SCAN is typically 25 to 35% too narrow, by our tests."], "caution": "Some of these results are doubtful; see the notes after them.", "values": {"gap_slope_with_pressure_meV_per_GPa": 66.0, "gap_slope_with_log_volume_eV": -4.9, "least_direct_gap_slope_with_log_volume_eV": -4.9, "hydrostatic_bulk_modulus_GPa": 74.2}, "structure": {"cell": {"a": 7.782, "b": 7.072, "c": 9.676}, "sites": [["Ca", "4c", 0.1196, 0.25, 0.2429], ["Ca", "4c", 0.3088, 0.25, 0.896], ["Ga", "4c", 0.3161, 0.25, 0.5567], ["F", "4c", 0.0435, 0.25, 0.0118], ["F", "4c", 0.0949, 0.25, 0.6289], ["F", "4c", 0.3765, 0.25, 0.1293], ["F", "8d", 0.1238, 0.5675, 0.1909], ["F", "8d", 0.2484, 0.5698, 0.9203]], "relaxed_in": "r²SCAN", "starting_structure": "a guess, made by putting other elements into another crystal's structure, and relaxing or resizing it with learned potentials"}, "ground_state": {"method": "r²SCAN", "program": "dft", "energy_above_hull_meV_per_atom": 1, "band_gap_eV": 7.4, "magnetic_order": "none"}, "notes_on_the_results": {"notes": ["With 2% less and more volume (steps of 0.02 in ln V), and the shape and atoms relaxed, the pressure changes by +1.55 and −1.42 GPa, which is a bulk modulus of 74.2 GPa. Each 1% of volume changes a by 0.41%, b by 0.31% and c by 0.28%.", "The r²SCAN gap changes by +99 meV when squeezed and by −97 meV when stretched, so dE/d ln V is −4.90 eV and dE/dP is 66.0 meV per GPa.", "The gap stays direct, so the least direct gap has nearly the same slope.", "Its elastic constants didn't settle whether the structure is mechanically stable, and these results are for it with its symmetry kept."]}, "run_times": {"this_property": ["r²SCAN relaxation in a fixed cell, 6 runs (40 atoms, 72 k-points): from 27 s (2 steps) to 50 s (3 steps) on 16 vCPUs (Intel Xeon), summing to 3.8 min.", "r²SCAN single point with band energies, 3 runs (40 atoms, 24 k-points, bands at 33 k-points): 23 to 29 s each on 16 vCPUs (Intel Xeon), summing to 76 s.", "Together these used 81 vCPU-minutes."]}}